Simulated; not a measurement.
{"formula": "RbGd(SO4)2·H2O", "space_group": "P2_1/c", "property": "electric field gradients and quadrupole couplings", "method": {"name": "r²SCAN", "program": "dft", "known_error": "In our tests on 74 crystals, none a known magnet or with a U, 83 quadrupole couplings lay typically 10% from the measured ones, but small ones can be far off, and in four salts with nearly degenerate d orbitals Fe's Mössbauer splittings were mostly 1.6 to 3 times too large."}, "notes": ["The gradients are for atoms at rest. Vzz is the tensor's principal value of largest size. A coupling is the size of eQVzz/h, for the isotope's tabulated quadrupole moment Q (Stone, IAEA, INDC(NDS)-0833, 2021). A site's number counts its element's sites in the structure's order.", "Spin–orbit coupling is left out, which can move the gradients at and beside Gd. In our tests it moved some heavy elements' by next to nothing, and Bi's in Bi₂Se₃ by over half.", "The gradient at Gd is less sure than the known error says: in our tests on three metals, Gd's was 0.4 to 1.6 times the measured one.", "The gradients are those of the magnetic state, whose order, uneven filling of the orbitals or slight distortion can give a site a gradient or an asymmetry that the structure's symmetry forbids. Where it makes a site's atoms differ, the largest is given. An NQR line leaves out the hyperfine field of that order, which would split it.", "Our tests had no ²H. Where water or a CH₃, NH₃ or NH₄ group turns, a measured coupling is an average, and can be far smaller.", "The remaining notes are on the crystal's structure and ground state.", "The gap in r²SCAN is typically 20 to 30% too narrow, by our tests.", "r²SCAN can choose the wrong magnetic order, or give one to a crystal that really has none."], "caution": "Some of these results are doubtful; see the notes after them.", "values": {"sites": {"Rb": {"Vzz_1e21_V_per_m2": 2.31, "asymmetry": 0.5, "Vzz_axis": "at 87° to its shortest bond (to O)", "isotope": "87Rb", "quadrupole_coupling_size_MHz": 7.46, "highest_NQR_line_MHz": 3.88}, "Gd": {"Vzz_1e21_V_per_m2": -4.05, "asymmetry": 0.87, "isotope": "155Gd", "quadrupole_coupling_size_MHz": 124, "highest_NQR_line_MHz": 69.5}, "H1": {"Vzz_1e21_V_per_m2": 3.86, "asymmetry": 0.1, "isotope": "2H", "quadrupole_coupling_size_MHz": 0.267, "highest_NQR_line_MHz": 0.207}, "H2": {"Vzz_1e21_V_per_m2": 3.79, "asymmetry": 0.13, "isotope": "2H", "quadrupole_coupling_size_MHz": 0.262, "highest_NQR_line_MHz": 0.205}, "S1": {"Vzz_1e21_V_per_m2": -0.76, "asymmetry": 0.32, "isotope": "33S", "quadrupole_coupling_size_MHz": 1.27, "highest_NQR_line_MHz": 0.645}, "S2": {"Vzz_1e21_V_per_m2": -2.07, "asymmetry": 0.28, "isotope": "33S", "quadrupole_coupling_size_MHz": 3.48, "highest_NQR_line_MHz": 1.76}, "O1": {"Vzz_1e21_V_per_m2": 12.9, "asymmetry": 0.08, "isotope": "17O", "quadrupole_coupling_size_MHz": 8.0, "highest_NQR_line_MHz": 2.4}, "O2": {"Vzz_1e21_V_per_m2": 13.7, "asymmetry": 0.01, "isotope": "17O", "quadrupole_coupling_size_MHz": 8.49, "highest_NQR_line_MHz": 2.55}, "O3": {"Vzz_1e21_V_per_m2": 13.8, "asymmetry": 0.03, "isotope": "17O", "quadrupole_coupling_size_MHz": 8.55, "highest_NQR_line_MHz": 2.56}, "O4": {"Vzz_1e21_V_per_m2": 12.8, "asymmetry": 0.16, "isotope": "17O", "quadrupole_coupling_size_MHz": 7.93, "highest_NQR_line_MHz": 2.37}, "O5": {"Vzz_1e21_V_per_m2": -14.4, "asymmetry": 0.73, "isotope": "17O", "quadrupole_coupling_size_MHz": 8.93, "highest_NQR_line_MHz": 2.47}, "O6": {"Vzz_1e21_V_per_m2": 13.9, "asymmetry": 0.12, "isotope": "17O", "quadrupole_coupling_size_MHz": 8.59, "highest_NQR_line_MHz": 2.57}, "O7": {"Vzz_1e21_V_per_m2": 13.7, "asymmetry": 0.04, "isotope": "17O", "quadrupole_coupling_size_MHz": 8.48, "highest_NQR_line_MHz": 2.54}, "O8": {"Vzz_1e21_V_per_m2": 12.9, "asymmetry": 0.08, "isotope": "17O", "quadrupole_coupling_size_MHz": 8.01, "highest_NQR_line_MHz": 2.4}, "O9": {"Vzz_1e21_V_per_m2": 13.5, "asymmetry": 0.09, "isotope": "17O", "quadrupole_coupling_size_MHz": 8.38, "highest_NQR_line_MHz": 2.51}}}, "structure": {"cell": {"a": 10.299, "b": 8.334, "c": 10.476, "beta": 119.43}, "sites": [["Rb", "4e", 0.2073, 0.1591, 0.1798], ["Gd", "4e", 0.255, 0.64, 0.039], ["H", "4e", 0.3283, 0.5178, 0.4798], ["H", "4e", 0.4436, -0.0601, 0.1386], ["S", "4e", 0.057, 0.6357, 0.1839], ["S", "4e", 0.5057, 0.706, 0.9024], ["O", "4e", 0.069, 0.7397, 0.5877], ["O", "4e", 0.0859, 0.7069, 0.3241], ["O", "4e", 0.0957, 0.0678, 0.3882], ["O", "4e", 0.1676, 0.5111, 0.2038], ["O", "4e", 0.3422, 0.5835, 0.5622], ["O", "4e", 0.3787, 0.6205, 0.902], ["O", "4e", 0.4048, 0.0902, 0.6301], ["O", "4e", 0.4025, 0.2115, -0.0406], ["O", "4e", 0.4447, 0.6769, 0.2795]], "relaxed_in": "r²SCAN", "starting_structure": "a calculated one from the Materials Project"}, "ground_state": {"method": "r²SCAN", "program": "dft", "energy_above_hull_meV_per_atom": 0, "magnetic_order": "ferromagnetic", "kind_of_order_is_decided_in_this_method": false}, "notes_on_the_results": {"notes": ["Where the asymmetry is near 1, Vzz's sign and axis say little.", "The remaining notes are on the crystal's structure and ground state.", "The crystal's relaxation moved far from the starting structure.", "The magnetic order is undecided, since the lowest states are too close to rank with confidence."]}, "run_times": {"this_property": ["r²SCAN single point with electric field gradients (60 atoms, 60 k-points, spin-polarised): 2.5 min on 16 vCPUs (AMD EPYC)."]}}